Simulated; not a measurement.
{"material": "amorphous SiO₂/largely crystalline HfO₂ with an oxide layer of 50% Ca and 50% Sc", "family": "dipole layers between amorphous silica and largely crystalline hafnia", "design": {"dopant": "Sc", "codopant": "Ca", "share": 50}, "added_cations_1e14_per_cm2": {"Ca": 3.63, "Sc": 3.63}, "method": "Learned potentials made this structure. NEP89 quenched the two films, and PET-MAD relaxed them, and then, with every mass set to 25 u, melted the middle of the stack at 5000 K, held it at 3200 K for 4.5 ps, cooled it to 1400 K in 9 ps and then to 100 K, and relaxed it. r²SCAN at 500 eV (PAW, Γ point, dipole correction) then relaxed it for up to 12 steps, towards 0.12 eV/Å. Atoms tagged 0 stayed where the potentials put them, and those tagged 2 moved as one body. The undoped stacks' and crystalline oxides' values were calculated beforehand in the DFT code, with the same PAW files. A threshold shift is the vacuum step of a blank, which is the same stack with a layer of HfO₂, less this stack's.", "check_against_measurements": "This method missed its check: for six elements, differences between mean shifts were 0.32 V off, where 0.25 was allowed and predicting no change gives 0.44. That supports a large change's direction, and not its size. The other quantities are unchecked. No measured shift was compared for Ca. Measured with Sc alone, in other stacks: −0.05 V for a whole film of its oxide, with fixed charge taken out (Adachi et al., ECS Transactions 11(4), 157, 2007).", "limits": "There is no silicon channel, gate metal or fixed charge, and the layer was put at the interface by hand. The potentials have no explicit long-range electrostatics. PET-MAD's energies favour large dipoles more than r²SCAN's do, so it probably exaggerates differences between layers. The slab's free faces can set its gap. The melt's height is fixed by an assumed volume for each oxide, which the added thickness mostly repeats.", "note": "This is one small glass. Its step scatters from glass to glass by 0.6 to 1.2 V, depending on the layer, so only the mean of many is a prediction. A state's shares are as the DFT code divides it among the atoms, and another division would give other shares.", "zero_of_the_shifts": "The blank only adds HfO₂ to HfO₂, which should shift nothing, yet its vacuum step lies 0.26 ± 0.05 V from that of the stack with no layer, for an unknown cause. So the zero of these shifts is unsure by about that much, and those from the blank were mostly more negative than the measured ones.", "threshold_shift_of_all_cells_V": {"mean": -0.496, "standard_error": 0.076, "cells": 128, "mean_from_the_stack_with_no_layer": -0.231}, "r2SCAN": {"vacuum_step_hafnia_less_silica_eV": -0.583, "slab_gap_eV": 4.381, "highest_filled_state_shares": {"O": 0.94, "Si": 0.0, "Hf": 0.03, "Ca": 0.02, "Sc": 0.0}, "lowest_empty_state_shares": {"O": 0.41, "Si": 0.0, "Hf": 0.58, "Ca": 0.0, "Sc": 0.01}, "threshold_shift_V": -1.341, "largest_force_left_eV_per_angstrom": 0.276, "dopants": {"Ca": {"effective_coordination_number": 4.89, "oxygen_bond_angstrom": 2.362, "share_of_its_oxygens_on_Si": 0.77, "share_of_its_oxygens_on_Hf": 0.41}, "Sc": {"effective_coordination_number": 5.43, "oxygen_bond_angstrom": 2.097, "share_of_its_oxygens_on_Si": 0.4, "share_of_its_oxygens_on_Hf": 0.65}}, "Si_O_Si_bridges": 41, "oxygens_on_one_Si": 14, "O_O_bonds": 0}, "structure_from_the_learned_potentials": {"cell_angstrom": [10.5, 10.5, 29.0], "elements": "O O O O O Si O Si O O O O Si O Si O Si O Si O O O O Si O Si Si Si O Si O O O Si O Si Si O Si Si O O Si O O Si O Si O O O O O O O Si Si O O O O Si O O O O O O Si O O Si O O O O Hf O Hf Hf Hf Hf O O O O O O O Hf O O O O O O Hf O Hf Hf O O O O O O Hf O O O O Hf O Hf O O O Hf O Hf O O O O Hf O O O O O Hf Hf Hf O O Hf Hf O O Hf O Hf Hf Hf Ca O Ca O Ca Ca O Sc Sc O Sc O O Sc O O O O", "tags": "111010001010100110011111111010010001111111010010001100111010000001000010112111222221212221211121221211112122112121212222221122122212111112112112111111111111111111", "positions_angstrom": [[4.291, 1.779, 10.512], [2.535, 7.952, 10.272], [6.108, 7.426, 11.811], [7.817, 4.798, 8.162], [9.436, 0.664, 12.34], [1.522, 1.25, 6.411], [5.402, 3.393, 7.905], [4.64, 0.647, 6.542], [5.724, 7.962, 14.346], [2.52, 8.545, 5.591], [4.195, 4.387, 9.989], [1.077, 5.396, 6.892], [4.408, 0.462, 9.576], [9.558, 6.74, 8.123], [8.636, 4.002, 7.006], [9.478, 1.084, 9.616], [2.319, 8.312, 11.908], [3.071, 0.876, 6.297], [10.462, 2.067, 8.764], [1.575, 9.696, 12.136], [0.432, 0.791, 18.231], [7.572, 6.668, 9.919], [5.559, 6.231, 16.082], [10.189, 3.946, 10.976], [0.648, 2.908, 10.041], [5.405, 4.476, 13.589], [6.649, 6.732, 14.948], [1.106, 8.886, 6.308], [8.747, 7.095, 12.352], [4.436, 5.568, 5.91], [0.708, 10.421, 5.848], [3.825, 8.49, 12.688], [4.964, 9.688, 5.908], [10.241, 6.297, 6.704], [1.336, 2.779, 5.805], [6.673, 10.133, 11.171], [4.307, 3.279, 11.193], [7.203, 1.129, 10.959], [5.429, 8.459, 12.824], [8.779, 1.441, 11.079], [2.967, 3.281, 12.069], [9.721, 5.131, 10.028], [2.011, 4.146, 6.438], [8.894, 3.031, 11.325], [1.316, 8.785, 7.935], [4.153, 4.334, 8.39], [1.996, 4.666, 14.943], [5.995, 3.208, 6.38], [0.04, 7.7, 5.926], [4.352, 5.691, 7.53], [0.446, 4.428, 12.265], [5.255, 3.522, 14.906], [7.597, 3.036, 6.275], [9.241, 5.176, 6.036], [2.936, 10.311, 9.406], [1.029, 8.924, 16.365], [7.68, 7.514, 11.297], [9.753, 3.099, 7.746], [7.84, 9.091, 10.827], [5.626, 4.54, 5.516], [3.855, 8.33, 7.83], [4.02, 8.399, 6.2], [4.667, 7.1, 5.464], [5.421, 1.825, 5.776], [1.115, 1.322, 7.956], [5.363, 9.874, 10.264], [2.792, 3.655, 7.791], [5.012, 0.698, 8.126], [2.661, 8.774, 8.852], [3.067, 4.83, 5.396], [6.13, 9.918, 12.697], [8.626, 5.834, 9.091], [4.274, 7.839, 18.469], [5.738, 0.001, 19.951], [2.201, 1.988, 23.603], [2.257, 0.309, 19.916], [3.776, 9.456, 19.518], [9.289, 8.316, 19.757], [7.451, 8.386, 23.176], [2.2, 5.8, 22.081], [0.451, 8.387, 23.179], [0.451, 3.135, 23.178], [7.451, 6.913, 21.788], [9.163, 0.362, 19.924], [0.45, 9.637, 21.594], [1.948, 7.571, 16.325], [0.452, 1.664, 21.788], [5.702, 7.241, 23.602], [0.451, 4.387, 21.596], [7.488, 4.136, 19.486], [9.199, 9.68, 23.549], [0.424, 5.895, 18.113], [1.999, 10.177, 16.626], [9.601, 4.506, 14.918], [9.2, 1.988, 23.602], [10.364, 3.336, 17.444], [3.952, 8.386, 23.179], [7.45, 1.663, 21.788], [2.387, 1.336, 17.841], [5.7, 5.799, 22.08], [1.799, 7.01, 12.774], [0.196, 9.13, 14.953], [2.099, 3.018, 19.196], [9.193, 3.002, 19.615], [2.2, 7.239, 23.604], [9.438, 1.521, 15.746], [5.7, 0.55, 22.078], [9.201, 7.239, 23.604], [7.486, 0.34, 17.977], [2.271, 5.459, 19.951], [3.949, 4.385, 21.597], [0.39, 4.286, 19.326], [7.45, 9.636, 21.592], [5.734, 6.547, 18.077], [3.949, 9.636, 21.595], [2.005, 8.344, 19.466], [2.198, 9.681, 23.552], [2.2, 0.55, 22.079], [0.451, 6.914, 21.789], [9.201, 0.551, 22.077], [5.7, 1.99, 23.603], [5.7, 4.431, 23.554], [5.653, 5.489, 19.84], [5.72, 2.896, 19.866], [7.45, 3.135, 23.179], [3.951, 1.663, 21.789], [0.921, 1.79, 13.963], [3.95, 6.912, 21.792], [7.448, 4.386, 21.595], [2.198, 4.43, 23.555], [5.793, 1.512, 18.426], [9.201, 5.8, 22.079], [7.629, 9.514, 19.517], [2.263, 2.505, 16.266], [7.554, 5.428, 17.914], [10.114, 0.423, 14.226], [3.858, 4.057, 19.452], [9.2, 4.429, 23.552], [3.775, 5.279, 17.767], [0.392, 9.604, 19.438], [5.701, 9.681, 23.551], [9.162, 1.689, 18.024], [0.453, 3.254, 15.458], [3.951, 3.135, 23.18], [1.691, 1.365, 11.784], [9.136, 5.528, 19.95], [9.914, 6.628, 14.072], [10.435, 8.671, 17.572], [3.442, 7.232, 14.743], [7.67, 4.206, 15.91], [7.309, 2.83, 17.773], [3.66, 3.904, 16.104], [2.278, 6.751, 18.268], [4.154, 0.267, 18.026], [9.124, 6.904, 18.316], [4.148, 5.483, 13.482], [6.728, 5.403, 13.938], [2.21, 4.957, 12.968], [8.098, 6.987, 15.507], [5.557, 3.644, 12.174], [4.294, 2.766, 17.765], [7.101, 7.959, 18.392]]}, "structure_after_r2SCAN": {"cell_angstrom": [10.5, 10.5, 29.0], "elements": "O O O O O Si O Si O O O O Si O Si O Si O Si O O O O Si O Si Si Si O Si O O O Si O Si Si O Si Si O O Si O O Si O Si O O O O O O O Si Si O O O O Si O O O O O O Si O O Si O O O O Hf O Hf Hf Hf Hf O O O O O O O Hf O O O O O O Hf O Hf Hf O O O O O O Hf O O O O Hf O Hf O O O Hf O Hf O O O O Hf O O O O O Hf Hf Hf O O Hf Hf O O Hf O Hf Hf Hf Ca O Ca O Ca Ca O Sc Sc O Sc O O Sc O O O O", "tags": "111010001010100110011111111010010001111111010010001100111010000001000010112111222221212221211121221211112122112121212222221122122212111112112112111111111111111111", "positions_angstrom": [[4.178, 1.845, 10.406], [2.574, 8.015, 10.304], [5.994, 7.41, 11.707], [7.817, 4.798, 8.162], [9.251, 0.278, 12.111], [1.522, 1.25, 6.411], [5.402, 3.393, 7.905], [4.64, 0.647, 6.542], [5.968, 7.834, 14.292], [2.52, 8.545, 5.591], [4.132, 4.468, 9.97], [1.077, 5.396, 6.892], [4.352, 0.492, 9.544], [9.558, 6.74, 8.123], [8.636, 4.002, 7.006], [9.438, 1.072, 9.533], [2.362, 8.219, 11.97], [3.071, 0.876, 6.297], [10.462, 2.067, 8.764], [1.495, 9.563, 12.254], [0.344, -0.122, 17.74], [7.533, 6.649, 9.869], [5.489, 5.98, 15.808], [10.177, 3.882, 11.006], [0.651, 2.89, 10.037], [5.369, 4.408, 13.478], [6.728, 6.467, 14.88], [1.106, 8.886, 6.308], [8.612, 7.172, 12.324], [4.436, 5.568, 5.91], [0.708, 10.421, 5.848], [3.836, 8.482, 12.807], [4.964, 9.688, 5.908], [10.241, 6.297, 6.704], [1.336, 2.779, 5.805], [6.596, 10.138, 11.148], [4.243, 3.326, 11.124], [7.131, 1.128, 10.872], [5.458, 8.391, 12.847], [8.735, 1.323, 11.012], [2.925, 3.283, 12.018], [9.63, 5.039, 10.052], [2.011, 4.146, 6.438], [8.98, 2.866, 11.424], [1.316, 8.785, 7.935], [4.153, 4.334, 8.39], [1.914, 3.974, 14.786], [5.995, 3.208, 6.38], [0.04, 7.7, 5.926], [4.352, 5.691, 7.53], [0.4, 4.5, 12.254], [5.241, 3.266, 14.636], [7.597, 3.036, 6.275], [9.241, 5.176, 6.036], [2.877, 10.343, 9.372], [0.852, 8.074, 15.885], [7.569, 7.525, 11.219], [9.753, 3.099, 7.746], [7.678, 9.069, 10.657], [5.626, 4.54, 5.516], [3.855, 8.33, 7.83], [4.02, 8.399, 6.2], [4.667, 7.1, 5.464], [5.421, 1.825, 5.776], [1.115, 1.322, 7.956], [5.21, 9.922, 10.343], [2.792, 3.655, 7.791], [5.012, 0.698, 8.126], [2.661, 8.774, 8.852], [3.067, 4.83, 5.396], [6.14, 9.866, 12.692], [8.626, 5.834, 9.091], [4.031, 7.006, 17.894], [5.592, -0.892, 19.499], [2.059, 1.022, 23.164], [2.138, -0.602, 19.465], [3.636, 8.573, 19.07], [9.152, 7.415, 19.257], [7.308, 7.42, 22.737], [2.057, 4.833, 21.642], [0.308, 7.421, 22.74], [0.309, 2.169, 22.739], [7.309, 5.946, 21.349], [9.072, -0.548, 19.495], [0.308, 8.671, 21.155], [1.706, 6.669, 15.845], [0.309, 0.698, 21.35], [5.559, 6.274, 23.163], [0.309, 3.421, 21.157], [7.367, 3.209, 19.034], [9.056, 8.714, 23.111], [0.237, 5.04, 17.698], [1.974, 9.238, 16.058], [9.443, 3.871, 14.639], [9.057, 1.022, 23.163], [10.251, 2.502, 17.054], [3.809, 7.419, 22.74], [7.307, 0.697, 21.349], [2.275, 0.457, 17.343], [5.558, 4.833, 21.641], [1.839, 6.884, 12.68], [0.001, 8.369, 14.525], [1.972, 2.109, 18.721], [9.048, 2.061, 19.146], [2.058, 6.273, 23.166], [9.577, 0.726, 15.282], [5.557, -0.416, 21.639], [9.058, 6.272, 23.165], [7.388, -0.565, 17.522], [2.128, 4.534, 19.494], [3.806, 3.419, 21.158], [0.227, 3.402, 18.89], [7.308, 8.67, 21.154], [5.53, 5.669, 17.781], [3.806, 8.669, 21.156], [1.861, 7.44, 19.037], [2.056, 8.714, 23.114], [2.057, -0.416, 21.64], [0.308, 5.947, 21.35], [9.058, -0.415, 21.638], [5.558, 1.024, 23.164], [5.557, 3.465, 23.116], [5.483, 4.547, 19.479], [5.607, 1.962, 19.403], [7.308, 2.169, 22.74], [3.808, 0.697, 21.35], [0.85, 1.425, 13.428], [3.808, 5.946, 21.353], [7.306, 3.42, 21.156], [2.055, 3.464, 23.116], [5.684, 0.608, 17.954], [9.058, 4.834, 21.641], [7.51, 8.649, 19.099], [2.138, 1.631, 15.793], [7.299, 4.537, 17.462], [10.368, -0.267, 13.658], [3.719, 3.123, 19.029], [9.058, 3.463, 23.113], [3.697, 4.41, 17.364], [0.257, 8.704, 18.994], [5.558, 8.715, 23.113], [9.084, 0.799, 17.497], [0.33, 2.593, 15.063], [3.808, 2.169, 22.741], [1.89, 1.275, 11.525], [8.959, 4.589, 19.488], [9.732, 6.069, 13.826], [10.319, 7.838, 17.129], [3.685, 7.303, 15.04], [7.496, 3.39, 15.488], [7.2, 1.926, 17.276], [3.508, 3.108, 15.741], [2.084, 5.864, 17.821], [4.036, -0.639, 17.543], [8.928, 6.061, 17.772], [4.13, 5.44, 13.496], [6.775, 5.227, 13.765], [2.207, 4.9, 13.044], [8.151, 6.53, 15.573], [5.533, 3.648, 12.027], [4.171, 1.87, 17.313], [6.861, 7.041, 18.187]]}, "run_times": ["melt and quench of 2 cells with the learned potential PET-MAD, 64 runs (162 atoms): 2,606 to 8,072 s each on 4 vCPUs (AMD EPYC, Intel Xeon).", "r²SCAN relaxation, 128 runs (162 atoms): 84 to 991 s each on 16 vCPUs (AMD EPYC, Intel Xeon).", "HSE06 single point, 4 runs (162 atoms): 425 to 813 s each on 16 vCPUs (AMD EPYC, Intel Xeon)."]}